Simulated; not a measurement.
{"formula": "Ca3Ti2O7", "space_group": "Cmc2_1", "property": "point defect", "of": {"defect": "interstitial Ca"}, "method": {"name": "r²SCAN supercell at one k-point, searched from several starting structures in PBEsol, corrected for its size, and set against HSE06's band edges", "program": "VASP 6.6.1, with our DFT code for the band edges and the permittivity, and pydefect 0.10.1 for the correction", "known_error": "This sort of defect wasn't checked systematically, but donors' levels deeper than 0.1 eV were 0.4 eV from measured ones on average, and anion vacancies' 0.6 eV; formation energies were 0.5 eV off for Schottky and Frenkel pairs, nearly all in halides, and a like calculation of neutral oxygen vacancies was 0.8 eV off."}, "notes": ["Charges from +2 to 0 were calculated, in a supercell of 96 atoms whose images lie 10.9 Å apart. There, at one mean-value k-point, away from Γ, VASP relaxed six defect structures with PBEsol, and then, with r²SCAN, the best at each charge that the defect held. A relaxation stops, often at its first step in the second functional, once it is predicted to gain under 4 meV more in the first or 8 meV in the second, and that gain is counted. One that runs out of steps may have up to 50 meV left. The size correction (after Kumagai and Oba) uses a static permittivity of 25 to 100 by axis.", "Only its likeliest places were calculated, so a lower one may have been missed. Only the nearest neighbours are listed, so longer bonds may be left out. In such a compound of Ti, HSE06's gap may be too wide as well as too narrow, and the levels' depths err with it. The edges' error also passes into the formation energies of charged states, and of those with a shallow or localised carrier.", "The remaining notes are on the crystal's structure and ground state.", "The gap in r²SCAN is typically 20 to 30% too narrow, by our tests."], "caution": "Some of these results are doubtful; see the notes after them.", "values": {"host_band_gap_eV": 4.06, "stable_charges": [2, 1], "further_charges_may_be_stable": true, "transition_levels": [{"charges": "+2/+1", "above_valence_band_eV": null, "below_conduction_band_eV": null}], "formation_energy_with_fermi_level_at_valence_band_top_eV": {"+2": -4.44, "+1": null}, "formation_energy_with_fermi_level_in_mid_gap_eV": -0.38, "growth_for_these_energies": {"favours_the_defect": "most", "chemical_potentials_from_elements_at_0_K_eV": {"Ca": -1.31}, "in_equilibrium_with": ["the phases into which the crystal would decompose, in its place", "solid Ca₂TiO₄ (structure by analogy)", "solid TiO from the Materials Project"]}, "opposite_growth": {"chemical_potentials_from_elements_at_0_K_eV": {"Ca": -5.37}, "in_equilibrium_with": ["the phases into which the crystal would decompose, in its place", "O₂ gas at 1000 K and 1 bar", "solid CaTiO₃ from the Materials Project"], "adds_to_formation_energy_eV": 4.06}, "unpaired_electrons": {"+2": 0, "+1": 1}}, "structure": {"cell": {"a": 19.385, "b": 5.406, "c": 5.451}, "sites": [["Ca", "4a", 0, 0.2462, 0], ["Ca", "8b", 0.1876, 0.2415, 0.0761], ["Ti", "8b", 0.0996, 0.2499, 0.5438], ["O", "4a", 0, 0.3215, 0.5516], ["O", "8b", 0.0843, 0.0388, 0.2446], ["O", "8b", 0.1121, 0.4601, 0.824], ["O", "8b", 0.1976, 0.1861, 0.5164]], "relaxed_in": "r²SCAN", "starting_structure": "a calculated one from the Materials Project"}, "ground_state": {"method": "r²SCAN", "program": "our DFT code", "energy_above_hull_meV_per_atom": 11, "magnetic_order": "none"}, "notes_on_the_results": {"notes": ["Aligned by the mean electrostatic potential, HSE06's valence-band top lies 0.70 eV below r²SCAN's, and its conduction-band bottom 0.47 eV above r²SCAN's, whose gap is 2.89 eV with the supercell's settings. Unless it is said below, a deep level stays put while those edges move, so its depth changes by that edge's shift.", "It isn't known whether the defect can turn negative.", "At a charge of +2, it has 5 O at 2.19 to 2.30 Å, and one Ca atom has moved 0.8 Å away from it. At a charge of +1 the defect has the localised electron. 32% of its orbital is on one Ti, with 51% in all on five more Ti, up to 5.4 Å away. The first Ti's 6 bonds to O, of 1.94 to 2.01 Å, change by between −0.02 and +0.04 Å.", "These energies put the crystal 11 meV per atom above its competing phases of other formulas, which is within the functional's error, so it is taken as level with them, which narrows the chemical potentials' range or fixes them. From its element at 0 K, whatever else that would form, it costs 1.31 eV less.", "These further numbers aren't settled. The distortion that traps the electron costs 0.43 eV, so that its light would peak at 3.61 eV.", "At a charge of +1 the electron is loosely trapped. In our tests such ones came out up to 1.1 eV deeper than in HSE06, so that charge's energy and levels aren't settled. Whether a charge more negative than +1 is stable isn't known, since that turns on an energy that this method can't give.", "These numbers aren't settled, and are only for information. With the Fermi level at the valence-band top, the formation energy came out at −0.39 eV at a charge of +1 and 3.67 eV or less at 0. A bound isn't a run's energy, but that of the next charge with a weakly bound carrier added. A localised carrier's energy is from an orbital of the distorted cell without it, and moves with its band edge from r²SCAN to HSE06. Counted from the valence-band top, the runs put the level (+2/+1) at 4.05 eV.", "O₂ is taken as no richer than at 1000 K and 1 bar, and all else is at 0 K. With the Fermi level less than 2.22 eV above the valence-band top its energy is below zero, so it would form until it had pushed the Fermi level back."]}, "run_times": {"this_property": ["Our DFT code, r²SCAN single point (24 atoms, 36 k-points): 16 s on 4 vCPUs (AMD EPYC).", "Our DFT code, HSE06 single point with band energies (24 atoms, 36 k-points, bands at 3 k-points): 1.9 min on 16 vCPUs (AMD EPYC).", "Our DFT code, r²SCAN single point with band energies (24 atoms, 72 k-points, bands at 4 k-points): 28 s on 4 vCPUs (AMD EPYC).", "Our DFT code, r²SCAN DFPT Γ-point phonons, permittivity and Born charges with their ground state (24 atoms, 75 k-points, further k-points of its own for the field's response): 2.0 min on 16 vCPUs (AMD EPYC).", "pydefect, finite-size charge corrections, 14 runs: 2 to 4 s each on 4 vCPUs, summing to 36 s.", "Its runs, timed or not, include those on the perfect crystal, and any on an element, but not those behind its hull of competing phases."]}}